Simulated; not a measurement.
{"series": "Capture at the levels of Cu_B in cubic BN", "what_changes": "the charge", "about": "These values are gathered from the members' own records, and the series may have further members that aren't given here. A pair of members is compared in the methods that have both. The methods disagree on it if two put it in opposite orders, each by more than any stated margin, and it's otherwise too close to tell if one is within that margin. Signs are counted likewise. A percentage is null where the mean size is within the margin. Agreement between methods doesn't show that they're right.", "quantities": [{"quantity": "the level above the valence band, in eV", "methods_and_checks": ["DFT, in supercells of 120 to 224 sites, with the screened hybrid HSE06, r²SCAN with 1/ε∞ of exact exchange (DD-r²SCAN), the middle-range hybrid HISS and plain r²SCAN. Each has its own band edges and its own curves, along the line between the two charges' minima. A small v is a vacancy. HSE06's levels passed their lab check, missing 55 measured ones, mostly in Si, Ge and GaN, by 0.13 eV on average (10% of the gap), while HISS's and r²SCAN's failed it. HSE06's differences within a host missed by 0.14 eV, nearly their own mean size, its only three in oxides were about 0.4 eV too shallow, and no gate oxide or silicon nitride was checked."], "members": [{"member": "(+1/0)", "HSE06": 0.7, "DD-r²SCAN": 1.03, "HISS": 0.92, "r²SCAN": 0.45}, {"member": "(0/-1)", "note": "Its own record has further notes.", "HSE06": 1.86, "DD-r²SCAN": 2.22, "HISS": 2.06, "r²SCAN": 1.61}, {"member": "(-1/-2)", "HSE06": 3.76, "DD-r²SCAN": 4.26, "HISS": 4.21, "r²SCAN": 3.14}], "agreement": {"margin": 0.03, "all methods": {"on_each_member's_sign": {"agree": 3, "disagree": 0}, "on_each_pair's_order": {"agree": 3, "disagree": 0}}, "DD-r²SCAN against HSE06": {"on_each_member's_sign": {"agree": 3, "disagree": 0}, "on_each_pair's_order": {"agree": 3, "disagree": 0}, "mean_difference": 0.397, "mean_absolute_difference_as_percent_of_the_mean_size": 18.8, "mean_absolute_difference_in_changes_between_members_as_percent_of_their_mean_size": 5.6}, "HISS against HSE06": {"on_each_member's_sign": {"agree": 3, "disagree": 0}, "on_each_pair's_order": {"agree": 3, "disagree": 0}, "mean_difference": 0.29, "mean_absolute_difference_as_percent_of_the_mean_size": 13.8, "mean_absolute_difference_in_changes_between_members_as_percent_of_their_mean_size": 8.2}, "r²SCAN against HSE06": {"on_each_member's_sign": {"agree": 3, "disagree": 0}, "on_each_pair's_order": {"agree": 3, "disagree": 0}, "mean_difference": -0.373, "mean_absolute_difference_as_percent_of_the_mean_size": 17.7, "mean_absolute_difference_in_changes_between_members_as_percent_of_their_mean_size": 12.1}}}, {"quantity": "the mean of the two charges' relaxation energies, in eV", "methods_and_checks": ["DFT, in supercells of 120 to 224 sites, with the screened hybrid HSE06, r²SCAN with 1/ε∞ of exact exchange (DD-r²SCAN), the middle-range hybrid HISS and plain r²SCAN. Each has its own band edges and its own curves, along the line between the two charges' minima. A small v is a vacancy. These missed their lab check: 20 in HSE06, mostly in GaN, were too large by 0.17 eV on average (53% of their mean), as an offset and not a factor, though changes within a host were good to 28%."], "members": [{"member": "(+1/0)", "HSE06": 0.38, "DD-r²SCAN": 0.39, "HISS": 0.41, "r²SCAN": 0.35}, {"member": "(0/-1)", "note": "Its own record has further notes.", "HSE06": 0.39, "DD-r²SCAN": 0.43, "HISS": 0.43, "r²SCAN": 0.36}, {"member": "(-1/-2)", "HSE06": 0.44, "DD-r²SCAN": 0.45, "HISS": 0.47, "r²SCAN": 0.41}], "agreement": {"margin": 0.03, "all methods": {"on_each_member's_sign": {"agree": 3, "disagree": 0}, "on_each_pair's_order": {"disagree": 0, "too_close_to_tell": 2}}, "DD-r²SCAN against HSE06": {"on_each_member's_sign": {"agree": 3, "disagree": 0}, "on_each_pair's_order": {"disagree": 0, "too_close_to_tell": 2}, "mean_difference": 0.02, "mean_absolute_difference_as_percent_of_the_mean_size": 5.0, "mean_absolute_difference_in_changes_between_members_as_percent_of_their_mean_size": 50.0}, "HISS against HSE06": {"on_each_member's_sign": {"agree": 3, "disagree": 0}, "on_each_pair's_order": {"agree": 2, "disagree": 0}, "mean_difference": 0.0333, "mean_absolute_difference_as_percent_of_the_mean_size": 8.3, "mean_absolute_difference_in_changes_between_members_as_percent_of_their_mean_size": 16.7}, "r²SCAN against HSE06": {"on_each_member's_sign": {"agree": 3, "disagree": 0}, "on_each_pair's_order": {"agree": 2, "disagree": 0}, "mean_difference": -0.03, "mean_absolute_difference_as_percent_of_the_mean_size": 7.4, "mean_absolute_difference_in_changes_between_members_as_percent_of_their_mean_size": 0.0}}}, {"quantity": "the classical barrier to capturing a hole, in eV, where the level is in the gap and the curves give one under 2.5", "methods_and_checks": ["DFT, in supercells of 120 to 224 sites, with the screened hybrid HSE06, r²SCAN with 1/ε∞ of exact exchange (DD-r²SCAN), the middle-range hybrid HISS and plain r²SCAN. Each has its own band edges and its own curves, along the line between the two charges' minima. A small v is a vacancy. These missed their lab check: half of 16 in HSE06 were 0.12 to 2.3 eV where the measured activation energy is under 0.09, so a high one doesn't show that the real capture is slow."], "members": [{"member": "(+1/0)", "HSE06": 0.07, "r²SCAN": 0.01}, {"member": "(0/-1)", "note": "Its own record has further notes. HSE06's, DD-r²SCAN's, HISS's and r²SCAN's rest on an extended curve."}, {"member": "(-1/-2)", "note": "HSE06's is over 2.5."}]}]}